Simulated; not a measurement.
{"formula": "KLi6IrO6", "space_group": "R-3m", "property": "electronic permittivity and Born charges", "method": {"name": "HSE06 perturbation theory, with the ions held, on the structure from r²SCAN, in its magnetic order and averaged over that order's domains", "program": "dft", "known_error": "In our tests of HSE06 on 15 magnetic insulators, beside four in which it gave no value or didn't finish, the electronic permittivity was typically 6% from the measured one, and no crystal's mean error was much over 10%, except in two compounds of Eu, whose values were 20 and 51% too high, but no tested crystal had a moment on a 4d or 5d metal."}, "notes": ["The indices and the reflectance, at normal incidence, hold well below the gap and above the vibrations, and the polarisability is by Clausius and Mossotti's relation. A single permittivity is a mean over directions, and the single index and the reflectance follow from the mean electronic permittivity. The principal indices are listed lowest first, and the birefringence is their spread.", "Tensors have x along a and y in the plane of a and b, and a Born tensor is that of the atom at its site's listed position, with a row for each direction of the field.", "The structure's stability wasn't tested in HSE06.", "The values leave out spin–orbit coupling.", "The remaining notes are on the crystal's structure and ground state.", "The magnetic orders were compared without spin–orbit coupling, which is strong on Ir, and can change which is lowest.", "r²SCAN can choose the wrong magnetic order, or give one to a crystal that really has none."], "caution": "Some of these results are doubtful; see the notes after them.", "structure": {"cell": {"a": 8.161, "c": 7.107}, "sites": [["K", "3a", 0, 0, 0], ["Li", "18g", 0.3393, 0, 0.5], ["Ir", "3b", 0, 0, 0.5], ["O", "18h", 0.1177, 0.8823, 0.6565]], "relaxed_in": "r²SCAN", "starting_structure": "a calculated one from the Materials Project"}, "values": {"electronic_permittivity": 3.73, "refractive_index": 1.93, "principal_refractive_indices": [1.911, 1.94, 1.94], "birefringence": 0.029, "reflectance_below_the_gap": 0.101, "electronic_polarisability_Å3_per_formula_unit": 15.5, "electronic_permittivity_tensor": [[3.76, 0, 0], [0, 3.76, 0], [0, 0, 3.65]], "born_charges_e": [{"site": "K", "mean": 1.34, "tensor": [[1.24, 0, 0], [0, 1.24, 0], [0, 0, 1.55]]}, {"site": "Li", "mean": 1.02, "tensor": [[1.25, 0, 0], [0, 0.83, 0.44], [0, 0.25, 0.98]]}, {"site": "Ir", "mean": 4.57, "tensor": [[4.72, 0, 0], [0, 4.72, 0], [0, 0, 4.29]]}, {"site": "O", "mean": -2.01, "tensor": [[-2.32, 0.5, -0.87], [0.5, -1.75, 0.5], [-0.86, 0.5, -1.95]]}]}, "ground_state": {"method": "r²SCAN", "program": "dft", "energy_above_hull_meV_per_atom": 0, "magnetic_order": "antiferromagnetic"}, "notes_on_the_results": {"notes": ["Where the gap without exact exchange is narrow or closed, as it is here, HSE06's electronic permittivity can be far off.", "The remaining notes are on the crystal's structure and ground state.", "A distortion to a lower symmetry strains the crystal by up to 1.4% and shifts atoms by up to 0.03 Å, which is averaged out in the structure that is given.", "Without a U, the gap in r²SCAN of a compound with moments on an open d shell can be several times too narrow.", "By the formula's charges, its Ir has four 5d electrons, and in an octahedron spin–orbit coupling usually leaves such an ion with no moment (J = 0). So the real crystal may well have no moments on Ir, and no order of them. In our tests K₂OsBr₆ and Ba₂YIrO₆ kept their moments even with the coupling, though both are really non-magnetic (Warzanowski et al., doi:10.1103/PhysRevB.108.125120, 2023; and Hammerath et al., arXiv:1707.06027, 2017)."]}, "run_times": {"this_property": ["HSE06 single point (28 atoms, 36 k-points, spin-polarised): 32 s on 16 vCPUs (AMD EPYC).", "HSE06 DFPT permittivity and Born charges with their ground state (28 atoms, 36 k-points, further k-points of its own for the field's response, spin-polarised): 5.0 min on 32 vCPUs (AMD EPYC).", "Together these used 2.8 vCPU-hours."]}}